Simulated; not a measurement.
{"formula": "Tl3Mn2VSe6", "space_group": "C2/m", "property": "Bader charges", "method": {"name": "r²SCAN, with Bader's analysis of the density", "program": "our DFT code", "known_error": "In our tests on over 100 crystals, our DFT code's and VASP's mean charges of an element differed by 0.01 e in the median, and by about 0.3 e at most, in perchlorates, where our DFT code's match a calculation with all the electrons."}, "notes": ["A Bader charge is not an oxidation state: in a salt it's usually smaller, and in an alloy it also counts how the atoms share the space.", "Our own script averages the atoms' charges, and gives any maximum of the density on a bond between two like atoms of a non-metal or metalloid to those atoms.", "Electrons between the atoms, as in an electride, count as an atom's unless the density has a maximum there.", "The values leave out spin–orbit coupling.", "The remaining notes are on the crystal's structure and ground state.", "Without a U, r²SCAN can turn an insulating sulfide or selenide with moments into a metal, as r²SCAN did GaV₄S₈ in our tests, though most such metals had no gap in HSE06 either.", "r²SCAN can give a metal moments that are too large, or that the real one lacks, and can choose the wrong order."], "values": {"mean_charges_e": {"Tl": 0.55, "Mn": 1.19, "V": 1.38, "Se": -0.9}, "mean_basin_volumes_Å3": {"Tl": 27.9, "Mn": 11.7, "V": 11.2, "Se": 27.8}}, "structure": {"cell": {"a": 6.677, "b": 11.57, "c": 7.712, "beta": 106.64}, "sites": [["Tl", "2a", 0, 0, 0], ["Tl", "4g", 0, 0.3351, 0], ["Mn", "4h", 0, 0.1668, 0.5], ["V", "2d", 0, 0.5, 0.5], ["Se", "4i", 0.2306, 0, 0.6848], ["Se", "8j", 0.2265, 0.3345, 0.6862]], "relaxed_in": "r²SCAN", "starting_structure": "a calculated one from the Alexandria database"}, "ground_state": {"method": "r²SCAN", "program": "our DFT code", "energy_above_hull_meV_per_atom": 39, "magnetic_order": "ferromagnetic"}, "run_times": {"this_property": ["Our DFT code, r²SCAN single point with Bader charges (12 atoms, 480 k-points, spin-polarised): 2.6 min on 16 vCPUs (Intel Xeon)."]}}